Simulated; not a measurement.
{"formula": "Ca3Au2Zn4", "space_group": "C2/m", "property": "Mössbauer parameters", "of": {"nucleus": "197Au"}, "method": {"name": "r²SCAN", "program": "dft", "known_error": "Those of linear gold(I) were 11 to 38% too small, and those of square-planar gold(III) up to 1.9 mm/s off, most of all where the measured one is near zero."}, "notes": ["Spin–orbit coupling is left out, which can move the gradients at and beside Au. In our tests it moved some heavy elements' by next to nothing, and Bi's in Bi₂Se₃ by over half.", "The line was fitted to shifts from −1.47 to +2.45 mm/s, so one outside that range may be further off."], "values": {"sites": {"Au": {"isomer_shift_mm_per_s": null, "quadrupole_splitting_mm_per_s": 2.72, "Vzz_1e21_V_per_m2": 25.7, "asymmetry": 0.04, "Vzz_axis": "at 88° to its shortest bond (to Zn)"}}}, "structure": {"cell": {"a": 10.831, "b": 4.472, "c": 8.575, "beta": 109.53}, "sites": [["Ca", "2a", 0, 0, 0], ["Ca", "4i", 0.327, 0, 0.339], ["Au", "4i", 0.3949, 0, 0.7288], ["Zn", "4i", 0.0447, 0, 0.3824], ["Zn", "4i", 0.2747, 0, 0.947]], "relaxed_in": "r²SCAN", "starting_structure": "a calculated one from the Alexandria database"}, "ground_state": {"method": "r²SCAN", "program": "dft", "energy_above_hull_meV_per_atom": 30, "magnetic_order": "none"}, "notes_on_the_results": {"notes": ["The parameters are for atoms at rest. Velocities are for the γ ray of 77.3 keV. The splitting has the sign of eQVzz, for the ground level's tabulated quadrupole moment Q of +547 mb (Stone, IAEA, INDC(NDS)-0833, 2021).", "At Au the isomer shift comes out as +5.63 mm/s.", "By Löwdin's projections in the DFT code, Au's d orbitals hold 9.73 electrons, and dxy + dx²−y² − (dxz + dyz)/2 − dz² is −0.03, with z along the axis of Vzz. These counts move charge from anions to cations, so they compare only between sites with like neighbours, and to about 0.03 electron. A positive imbalance makes Vzz more positive, but uneven p orbitals, which aren't counted, often outweigh it.", "The isomer shift is against a source in Pt, from the density at the nucleus by a straight line that is fitted to the measured shifts of 12 sites. It misses those by nearly a fifth of their range, so the shift isn't given as a value."]}, "run_times": {"this_property": ["r²SCAN single point with electric field gradients (9 atoms, 2,304 k-points): 50 s on 16 vCPUs (Intel Xeon).", "r²SCAN single point with electric field gradients on a coarser k-mesh as a check (9 atoms, 960 k-points): 61 s on 4 vCPUs (Intel Xeon).", "r²SCAN single point (9 atoms, 480 k-points): 15 s on 16 vCPUs (AMD EPYC).", "Together these used 21 vCPU-minutes."]}}